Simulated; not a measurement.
{"series": "Light impurities in ordered TiTaN₂, between the sites", "what_changes": "the guest", "about": "These values are gathered from the members' own records, and the series may have further members that aren't given here. A pair of members is compared in the methods that have both. The methods disagree on it if two put it in opposite orders, each by more than any stated margin, and it's otherwise too close to tell if one is within that margin. Signs are counted likewise. A percentage is null where the mean size is within the margin. Agreement between methods doesn't show that they're right.", "quantities": [{"quantity": "the static solution energy from the guest's element, in eV", "methods_and_checks": ["Calculated in VASP, in an ideal crystal, at r²SCAN's structures, which began from learned potentials' searches. The other methods are single points. We found no sound measurement for this sort of guest and host, so these values are unchecked."], "members": [{"member": "H", "note": "The guest's element is taken as H₂ gas. Its own record lists a doubt.", "r²SCAN": 1.93, "r²SCAN+rVV10": 1.94, "PBEsol": 2.33, "RPBE": 2.28}, {"member": "B", "note": "The guest's element is taken as α-rhombohedral B. Its own record lists a doubt.", "r²SCAN": 3.34, "r²SCAN+rVV10": 3.44, "PBEsol": 4.03, "RPBE": 3.41}, {"member": "C", "note": "The guest's element is taken as diamond, which is not its standard state. In its lowest form the guest has taken a host atom's site, and pushed that atom out. Its own record lists a doubt.", "r²SCAN": 3.83, "r²SCAN+rVV10": 3.91, "PBEsol": 4.57, "RPBE": 3.95}, {"member": "O", "note": "The guest's element is taken as O₂ gas. Its own record lists a doubt.", "r²SCAN+rVV10": 0.69, "PBEsol": 1.39, "RPBE": 1.41}, {"member": "F", "note": "The guest's element is taken as F₂ gas. Its own record lists a doubt.", "r²SCAN+rVV10": 1.14, "PBEsol": 2.14, "RPBE": 1.85}, {"member": "Cl", "note": "The guest's element is taken as Cl₂ gas. In its lowest form the guest has taken a host atom's site, and pushed that atom out. Its own record lists a doubt.", "r²SCAN": 7.0, "r²SCAN+rVV10": 6.97, "PBEsol": 7.68, "RPBE": 7.47}]}, {"quantity": "the static migration barrier in the easiest direction, in eV", "methods_and_checks": [{"for": ["H"], "about": "Calculated in VASP, in an ideal crystal, at r²SCAN's structures, which began from learned potentials' searches. The other methods are single points. A check against measurements of hydrogen in compounds had too few cases for a verdict."}, {"for": ["B", "C", "O"], "about": "Calculated in VASP, in an ideal crystal, at r²SCAN's structures, which began from learned potentials' searches. The other methods are single points. A check against measurements of B, C, N or O in compounds had too few cases for a verdict."}, {"for": ["F", "Cl"], "about": "Calculated in VASP, in an ideal crystal, at r²SCAN's structures, which began from learned potentials' searches. The other methods are single points. We found no sound measurement for this sort of guest and host, so these values are unchecked."}], "members": [{"member": "H", "note": "With vacancies in equilibrium, r²SCAN has at most about 10^-13 of the guests as interstitials at 400 °C. Its own record lists a doubt.", "r²SCAN": 0.79, "r²SCAN+rVV10": 0.8, "PBEsol": 0.65, "RPBE": 0.71}, {"member": "B", "note": "With vacancies in equilibrium, r²SCAN has at most about 10^-16 of the guests as interstitials at 400 °C. Its own record lists a doubt.", "r²SCAN": 2.71, "r²SCAN+rVV10": 2.72, "PBEsol": 2.4, "RPBE": 2.5}, {"member": "C", "note": "In its lowest form the guest has taken a host atom's site, and pushed that atom out. With vacancies in equilibrium, r²SCAN has at most about 10^-23 of the guests as interstitials at 400 °C. Its own record lists a doubt.", "r²SCAN": 2.09, "r²SCAN+rVV10": 2.09, "PBEsol": 1.97, "RPBE": 1.95}, {"member": "O", "note": "With vacancies in equilibrium, r²SCAN has at most about 10^-17 of the guests as interstitials at 400 °C. Its own record lists a doubt.", "r²SCAN": 1.05, "PBEsol": 1.58, "RPBE": 1.2}, {"member": "F", "note": "With vacancies in equilibrium, r²SCAN has at most about 10^-17 of the guests as interstitials at 400 °C. Its own record lists a doubt.", "r²SCAN": 1.03, "r²SCAN+rVV10": 1.0, "PBEsol": 0.87, "RPBE": 0.9}, {"member": "Cl", "note": "In its lowest form the guest has taken a host atom's site, and pushed that atom out. With vacancies in equilibrium, r²SCAN has at most about 10^-22 of the guests as interstitials at 400 °C. Its own record lists a doubt.", "r²SCAN": 2.46, "r²SCAN+rVV10": 2.48, "PBEsol": 2.47, "RPBE": 2.25}]}, {"quantity": "log₁₀ of a lone interstitial's diffusivity in m²/s, in the fastest direction at 400 °C, by transition-state theory with the guest's own vibrations", "methods_and_checks": [{"for": ["H"], "about": "Calculated in VASP, in an ideal crystal, at r²SCAN's structures, which began from learned potentials' searches. The other methods are single points. A check against measurements of hydrogen in compounds had too few cases for a verdict."}, {"for": ["B", "C", "O"], "about": "Calculated in VASP, in an ideal crystal, at r²SCAN's structures, which began from learned potentials' searches. The other methods are single points. A check against measurements of B, C, N or O in compounds had too few cases for a verdict."}, {"for": ["F", "Cl"], "about": "Calculated in VASP, in an ideal crystal, at r²SCAN's structures, which began from learned potentials' searches. The other methods are single points. We found no sound measurement for this sort of guest and host, so these values are unchecked."}], "members": [{"member": "H", "note": "With vacancies in equilibrium, r²SCAN has at most about 10^-13 of the guests as interstitials at 400 °C. Its own record lists a doubt.", "r²SCAN": -12.0, "r²SCAN+rVV10": -12.1, "PBEsol": -10.8, "RPBE": -11.2}, {"member": "B", "note": "With vacancies in equilibrium, r²SCAN has at most about 10^-16 of the guests as interstitials at 400 °C. Its own record lists a doubt.", "r²SCAN": -26.8, "r²SCAN+rVV10": -26.9, "PBEsol": -24.5, "RPBE": -25.3}, {"member": "C", "note": "In its lowest form the guest has taken a host atom's site, and pushed that atom out. With vacancies in equilibrium, r²SCAN has at most about 10^-23 of the guests as interstitials at 400 °C. Its own record lists a doubt.", "r²SCAN": -22.3, "r²SCAN+rVV10": -22.3, "PBEsol": -21.6, "RPBE": -21.3}, {"member": "O", "note": "With vacancies in equilibrium, r²SCAN has at most about 10^-17 of the guests as interstitials at 400 °C. Its own record lists a doubt.", "r²SCAN": -14.2, "r²SCAN+rVV10": -14.6, "PBEsol": -18.0, "RPBE": -15.3}, {"member": "F", "note": "With vacancies in equilibrium, r²SCAN has at most about 10^-17 of the guests as interstitials at 400 °C. Its own record lists a doubt.", "r²SCAN": -14.6, "r²SCAN+rVV10": -14.5, "PBEsol": -13.3, "RPBE": -13.5}, {"member": "Cl", "note": "In its lowest form the guest has taken a host atom's site, and pushed that atom out. With vacancies in equilibrium, r²SCAN has at most about 10^-22 of the guests as interstitials at 400 °C. Its own record lists a doubt.", "r²SCAN": -26.1, "r²SCAN+rVV10": -26.3, "PBEsol": -26.2, "RPBE": -24.5}], "agreement": {"margin": 0.3, "all methods": {"on_each_member's_sign": {"agree": 6, "disagree": 0}, "on_each_pair's_order": {"agree": 13, "disagree": 2}}, "r²SCAN+rVV10 against r²SCAN": {"on_each_member's_sign": {"agree": 6, "disagree": 0}, "on_each_pair's_order": {"agree": 14, "disagree": 0, "too_close_to_tell": 1}, "mean_difference": -0.117, "mean_absolute_difference_as_percent_of_the_mean_size": 0.8, "mean_absolute_difference_in_changes_between_members_as_percent_of_their_mean_size": 2.6}, "PBEsol against r²SCAN": {"on_each_member's_sign": {"agree": 6, "disagree": 0}, "on_each_pair's_order": {"agree": 13, "disagree": 2}, "mean_difference": 0.267, "mean_absolute_difference_as_percent_of_the_mean_size": 8.1, "mean_absolute_difference_in_changes_between_members_as_percent_of_their_mean_size": 30.0}, "RPBE against r²SCAN": {"on_each_member's_sign": {"agree": 6, "disagree": 0}, "on_each_pair's_order": {"agree": 14, "disagree": 1}, "mean_difference": 0.817, "mean_absolute_difference_as_percent_of_the_mean_size": 6.1, "mean_absolute_difference_in_changes_between_members_as_percent_of_their_mean_size": 13.4}}}]}